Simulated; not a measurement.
{"formula": "C7H14CuN4S2", "space_group": "P2_1", "property": "relaxed structure and formation energy", "method": {"name": "r²SCAN+rVV10", "program": "dft", "known_error": "On molecular and organic crystals with hydrogen in our tests, none with a Hubbard U, it put 14 formation energies 0.1 eV per atom below their measured enthalpies, and made volumes 5% too small, on average. Its competing phases and elements may have used any of our builds. Put on one zero, their energies agreed within 0.13 meV per atom in nine of ten, but about one magnetic run in fifty ended in another state."}, "notes": ["The hull is built from a list of measured and predicted phases of these elements, in the same method. Most of those were relaxed by a learned potential and then loosely by DFT, which in a few left the potential's cell as it was.", "In our tests the cohesive energies of 22 transition metals missed by 0.4 eV per atom on average, and a compound carries its elements' errors in proportion.", "The formation energy leaves out zero-point energy, which matters with so much hydrogen, and in our tests those of compounds rich in N–H bonds lay 0.06 to 0.19 eV per atom below their measured enthalpies.", "An organic compound can lie far above the hull and still keep, since its bonds change only over high barriers.", "The groups are judged by their atoms' distances, and leave out bonds to metals.", "A label such as C1 counts that element's sites, in the structure's order.", "The formation energy is relative to fcc Cu, graphite, N₂ molecules, H₂ molecules and orthorhombic S₈.", "Our list of phases has no other structure of this formula, so none was compared.", "Without a U, the gap in r²SCAN+rVV10 of a compound with moments on an open d shell can be several times too narrow.", "r²SCAN+rVV10 can choose the wrong magnetic order, or give one to a crystal that really has none."], "caution": "Some of these results are doubtful; see the notes after them.", "values": {"formation_energy_eV_per_atom": -0.09, "energy_above_hull_meV_per_atom": 183, "cohesive_energy_eV_per_atom": 4.24, "band_gap_eV": 1.48, "gap_is_direct": false, "least_direct_gap_eV": 1.63, "density_g_per_cm3": 1.71, "volume_Å3_per_atom": 9.77, "magnetic_order": "ferromagnetic", "kind_of_order_is_decided_in_this_method": false, "net_moment_μB_per_formula_unit": 1.0, "covalent_groups_of_non_metals_per_formula_unit": {"C5H14N2": 1, "CNS": 2}, "dimensions_of_bonding": 1, "is_polar": true, "nearest_neighbours_Å": {"N–H": 1.02, "C–H": 1.08, "C–N": 1.17, "C–S": 1.62, "Cu–N": 1.94}, "neighbours": {"Cu": "4 N at 1.94 to 2.09 Å and 1 S at 2.77 Å", "C1 and C6": "2 H at 1.09 to 1.10 Å (108° apart), 1 N at 1.47 to 1.49 Å and 1 C at 1.51 to 1.52 Å (N–C–C 110 to 117°)", "C2 and C4": "3 H at 1.08 to 1.10 Å and 1 N at 1.48 Å", "C3 and C7": "1 N at 1.17 to 1.18 Å and 1 S at 1.62 to 1.63 Å (N–C–S 178 to 179°)", "C5": "2 H at 1.09 Å (106° apart) and 2 C at 1.51 and 1.52 Å (C–C–C 114°)", "N1": "3 C (2 at 1.48 and 1 at 1.49 Å) and 1 Cu at 2.09 Å", "N2 and N3": "1 C at 1.17 to 1.18 Å and 1 Cu at 1.94 to 1.96 Å (C–N–Cu 155 to 166°)", "N4": "2 H at 1.02 and 1.03 Å (105° apart), 1 C at 1.47 Å and 1 Cu at 2.00 Å (C–N–Cu 119°)", "H1, H2, H3, H4, H5, H6, H7, H8, H9, H10, H12 and H14": "1 C at 1.08 to 1.10 Å", "H11 and H13": "1 N at 1.02 to 1.03 Å, facing 1 S at 2.44 to 2.46 Å (N–H···S 165 to 170°)", "S1": "1 C at 1.63 Å and 1 Cu at 2.77 Å (C–S–Cu 89°)", "S2": "1 C at 1.62 Å"}, "shortest_distances_of_other_pairs_Å": {"Cu–C": 2.87}, "lowest_mixture_of_other_formulas": [{"formula": "(NH4)2S", "space_group": "Fm-3m", "share_of_atoms": 0.393, "formation_energy_eV_per_atom": -0.377, "structure_is_from": "OQMD"}, {"formula": "NH3", "space_group": "P2_13", "share_of_atoms": 0.286, "formation_energy_eV_per_atom": -0.365, "structure_is_from": "the Materials Project"}, {"formula": "C", "share_of_atoms": 0.25}, {"formula": "CuS", "space_group": "R-3m", "share_of_atoms": 0.071, "formation_energy_eV_per_atom": -0.291, "structure_is_from": "our own calculations"}], "energy_above_that_mixture_meV_per_atom": 183}, "structure": {"cell": {"a": 8.028, "b": 6.809, "c": 10.655, "beta": 109.98}, "sites": [["Cu", "2a", 0.1641, -0.0094, 0.4123], ["C", "2a", 0.0764, 0.9567, 0.1134], ["C", "2a", 0.0839, 0.702, 0.805], ["C", "2a", 0.1227, 0.5327, 0.4628], ["C", "2a", 0.1542, 0.3601, 0.8063], ["C", "2a", 0.239, 0.0758, 0.1207], ["C", "2a", 0.3971, 0.0424, 0.2461], ["C", "2a", 0.3991, 0.0081, 0.7126], ["N", "2a", 0.0076, 0.5021, 0.7853], ["N", "2a", 0.0371, 0.4807, 0.5262], ["N", "2a", 0.3231, -0.0187, 0.598], ["N", "2a", 0.3602, 0.1153, 0.364], ["H", "2a", 0.0193, 0.3115, 0.2067], ["H", "2a", 0.0262, 0.4773, 0.9852], ["H", "2a", 0.1008, 0.2116, 0.7882], ["H", "2a", 0.1106, 0.8006, 0.1241], ["H", "2a", 0.1462, 0.7297, 0.7305], ["H", "2a", 0.1841, 0.7145, 0.9049], ["H", "2a", 0.2098, 0.2331, 0.1096], ["H", "2a", 0.2244, 0.3911, 0.7377], ["H", "2a", 0.2461, 0.3713, 0.909], ["H", "2a", 0.2767, 0.0346, 0.0348], ["H", "2a", 0.3368, 0.2635, 0.3545], ["H", "2a", 0.4291, 0.8861, 0.26], ["H", "2a", 0.4705, 0.0997, 0.4473], ["H", "2a", 0.5126, 0.119, 0.2373], ["S", "2a", 0.2421, 0.6029, 0.3744], ["S", "2a", 0.4925, 0.5388, 0.1301]], "relaxed_in": "r²SCAN+rVV10", "before_relaxation": {"source": "a measured one from the Crystallography Open Database", "space_group": "P2_1", "cell": {"a": 8.221, "b": 6.914, "c": 10.981, "beta": 110.83}, "sites": [["Cu", "2a", 0.1655, 0, 0.4086], ["C", "2a", 0.077, 0.9507, 0.1203], ["C", "2a", 0.0823, 0.702, 0.8094], ["C", "2a", 0.117, 0.5404, 0.4718], ["C", "2a", 0.1503, 0.3653, 0.8014], ["C", "2a", 0.234, 0.0634, 0.125], ["C", "2a", 0.3906, 0.0336, 0.2467], ["C", "2a", 0.3969, 0.015, 0.7014], ["N", "2a", 0.0046, 0.5038, 0.7825], ["N", "2a", 0.0305, 0.5002, 0.5291], ["N", "2a", 0.3232, 0.0041, 0.5925], ["N", "2a", 0.3585, 0.1094, 0.3613], ["H", "2a", 0.0081, 0.2953, 0.2009], ["H", "2a", 0.0103, 0.4647, 0.9662], ["H", "2a", 0.1057, 0.2357, 0.7885], ["H", "2a", 0.1088, 0.815, 0.132], ["H", "2a", 0.1403, 0.7305, 0.7495], ["H", "2a", 0.1647, 0.7074, 0.897], ["H", "2a", 0.2046, 0.1998, 0.1172], ["H", "2a", 0.2057, 0.3929, 0.7398], ["H", "2a", 0.2336, 0.3782, 0.8883], ["H", "2a", 0.2645, 0.028, 0.0503], ["H", "2a", 0.3396, 0.2374, 0.3495], ["H", "2a", 0.4173, 0.8967, 0.2585], ["H", "2a", 0.4573, 0.0945, 0.4306], ["H", "2a", 0.4902, 0.0991, 0.2378], ["S", "2a", 0.2391, 0.6031, 0.3873], ["S", "2a", 0.4951, 0.5266, 0.143]]}}, "measured": ["Measured at 298 K: a = 8.221 Å, b = 6.914 Å, c = 10.981 Å and β = 110.83° (Acta Crystallographica E, 2007; COD 2212514). The relaxed volume is 6.2% smaller. In the measured cell, the relaxed fractional coordinates put every atom but H within 0.17 Å of its measured place, and every H within 0.27 Å. A measured place of H is often rough, above all where it was found with X-rays, which hardly see H and put it too near the atom that it is bonded to. One C atom's nearest N in the measured crystal lies at 1.13 Å, and in the relaxed one those two lie 1.18 Å apart. Either the calculation or the measurement may be at fault, since published coordinates are often much less sure than the cell."], "notes_on_the_results": {"notes": ["DFT reaches this structure both by itself and after a learned potential has taken the relaxation's first steps. No distortion of lower symmetry was looked for, except any that an order of spins or orbitals brings, so the crystal may be unstable against one.", "The lowest orders that were compared lie within 1 meV per magnetic atom of each other, so in this method the crystal would order only below about 10 K, if at all, unless other pairs of spins couple more strongly.", "Its volume ends 6% smaller than in the measured structure from which it began. The calculation leaves out thermal and zero-point expansion.", "The strongest bonds, judged by their lengths, form chains, and the shortest contact between those is H–H at 2.31 Å. Between atoms other than H it is C–S at 3.38 Å.", "The CuS in the mixture lies 8 meV per atom below a measured form, which is in space group P6_3/mmc (COD 9009723).", "The magnetic order is undecided, since the lowest states are too close to rank with confidence.", "The gap depends on the order: in r²SCAN+rVV10 and on the same k-points, another state, with opposed spins and no net moment, has a gap that is 0.05 eV wider.", "The band gap runs from the top of the valence bands at a point near k = (0.14, 0.01, 0.19) in the majority spin to the bottom of the conduction bands at the zone-boundary point k = (0.5, 0, 0) in the other. At their nearest, the two edges' k-points lie 0.28 Å⁻¹ apart. The least direct gap within one spin lies at the zone-boundary point k = (0.5, 0, 0). Here k is in the reciprocal axes of the conventional cell."]}, "run_times": {"relaxation_and_ground_state": ["The learned potential PET-MAD, first guess at the structure, which DFT may not use (56 atoms): 34 s on 4 vCPUs (AMD EPYC).", "r²SCAN+rVV10 single point, 16 runs: from 7 s (56 atoms, 12 k-points, light settings) to 28 s (112 atoms, 9 k-points, spin-polarised, light settings) on 16 vCPUs (AMD EPYC), summing to 4.2 min.", "r²SCAN+rVV10 relaxation, 4 runs (56 atoms, spin-polarised): from 25 s (12 k-points, 8 steps) to 60 s (72 k-points, 2 steps) on 16 vCPUs (AMD EPYC), summing to 3.1 min.", "r²SCAN+rVV10 single point with band energies, 3 runs (56 atoms, 72 k-points, spin-polarised): from 71 s (bands at 15 k-points) to 76 s (bands at 57 k-points) on 16 vCPUs (AMD EPYC), summing to 3.7 min.", "Together these used 3.0 vCPU-hours."]}}